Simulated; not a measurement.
{"material": "Ga on CdSe(000-1)", "family": "semiconductors under one contact", "design": {"semiconductor": "CdSe", "face": "(000-1)", "contact": "Ga"}, "name": "Ga on CdSe(000-1)", "semiconductor": "CdSe", "semiconductor_face": "(000-1)", "contact": "Ga", "contact_structure": "α-gallium", "contact_space_group": "Cmce", "spin": "none, so any magnetic order is left out", "terminating_element": null, "segregated_element": null, "method": "Periodic cells of alternating semiconductor and contact, each with two interfaces and its own orientation of the contact, which takes the strain. The learned potential PET-MAD chose each cell's endings and arrangement. Our DFT code then relaxed all but the semiconductor's middle in r²SCAN (PAW, 480 eV). A barrier joins r²SCAN's Fermi level to the bulk's HSE06 band edges through the electrostatic potential in that middle, with spin–orbit coupling in the valence edge. It is the named face's, and the interface energy is the mean of that face's and the opposite one's. The interface energy is against the bulk semiconductor and the strained contact, whose strain energy is the learned potential's, at the chemical potentials given, which are in the middle of any range that is left free, and against the pure element for any added atoms. That with no reservoir has each cell at the potentials that favour it least, of those that the two crystals allow. A relaxation has settled once its forces are under 0.12 eV/Å and the next step promises under 0.03 eV, or once they are under 0.35 eV/Å and two steps have gained under 0.03 eV.", "check_against_measurements": {"summary": "The calculated electron barriers were compared with 84 published values, for cleanly laid metals and a few silicides on 16 semiconductors, and their difference between two semiconductors under one contact was 0.42 eV off (root mean square), or 0.38 eV without two partly finished cases. Diamond, SiC, GaN and ZnO were then set aside, as their barriers had been 0.6 to 1.2 eV off in separate checks of changing the contact, and on the other eleven it was 0.30 eV off, against 0.58 eV for predicting none, with barriers that were 0.16 eV too low on average, and nearly 0.4 eV on ZnS, ZnTe and CdTe. The difference between two contacts on one III–V crystal was worse than predicting none, and so was that between two nitrides or other such compounds on Si or Ge. On Ge, counting a later comparison, six of the seven contacts that were calculated under 0.35 eV measure 0.49 to 0.60. The ordered alloys, InAs, GaSb, AlSb, AlP, BP, BAs, BeTe, CdSe, the polar faces of CdS, compound contacts on any of these but Si and Ge, hole barriers, interface energies and the effect of changing the face are unchecked.", "properties": {"electron barrier": {"bar": "missed, with an error in a change of 0.42 eV, against a bar of 0.40 and 1.50 for predicting no change, once two partly finished cases are counted", "least_change_taken_as_resolved": "0.45 eV"}}, "failed": {"a barrier's change between two contacts on one III–V crystal": "an error in a change of 0.22 eV, against a bar of 0.40 and 0.17 for predicting no change", "a barrier's change between two nitrides or other such compounds on Si or Ge": "an error in a change of 0.36 eV, against a bar of 0.40 and 0.26 for predicting no change"}}, "notes": ["on this polar face the barrier is rough, as the potential's slope in the semiconductor's middle is followed in a straight line to the face", "every interface is clean and at 0 K; the search lets the outer 3 to 4 Å of each crystal mix, which for a reactive metal can take up most or all of the contact, as that may be only 11 Å thick", "the search is short and can miss the lowest arrangement, and the barriers have no image lowering or band bending", "the k-mesh is shifted to leave out the zone's centre, so states at a band's very edge aren't sampled; a negative barrier means that the Fermi level lies in the band, and its size is rough", "VASP supplied the band edges' small steps from the k-mesh to the true extrema, and the spin–orbit shift", "the search could add or remove outer atoms, so the element that meets the contact needn't be the one that usually ends this face"], "caution": "Some of these results are doubtful; see the notes after them.", "electron_barrier_eV": -0.22, "hole_barrier_eV": 1.63, "hse06_band_gap_eV": 1.41, "interface_energy_J_per_m2": 0.33, "interface_energy_with_no_reservoir_J_per_m2": 0.78, "values_are": "means over the cells", "cells_without_a_result": 0, "barrier_standard_error_eV": 0.08, "barrier_standard_error_is": "from the 0.14 eV by which such a contact's cells usually scatter", "chemical_potentials_against_the_elements_eV": {"Cd": -0.76, "Se": -0.76, "Ga": 0.0}, "cells": [{"contact_face": "(001)", "contact_strains_percent": [-0.9, -2.7], "area_angstrom2": 49.1, "formula": "Cd21Ga33Se25", "electron_barrier_eV": -0.16, "hole_barrier_eV": 1.57, "interface_energy_J_per_m2": 0.23, "rough_electron_barrier_at_the_opposite_face_eV": -0.11, "k_mesh": [4, 4, 1], "largest_force_eV_per_angstrom": 0.05, "relaxation_settled": true, "thickest_mixed_layer_angstrom": 0.0, "contact_atoms": 33, "contact_atoms_over_3.6_angstrom_from_the_semiconductors": 26, "structure_from_the_learned_potential": {"lattice_angstrom": [[6.519, 3.764, 0.0], [-6.519, 3.764, 0.0], [3.015, -1.92, 40.523]], "species": ["Ga", "Ga", "Ga", "Ga", "Ga", "Ga", "Ga", "Ga", "Ga", "Se", "Se", "Se", "Se", "Cd", "Cd", "Cd", "Se", "Se", "Se", "Cd", "Cd", "Cd", "Se", "Se", "Se", "Cd", "Cd", "Cd", "Se", "Se", "Se", "Cd", "Cd", "Cd", "Se", "Se", "Se", "Cd", "Cd", "Cd", "Se", "Se", "Se", "Cd", "Cd", "Cd", "Se", "Se", "Se", "Cd", "Cd", "Cd", "Se", "Se", "Se", "Ga", "Ga", "Ga", "Ga", "Ga", "Ga", "Ga", "Ga", "Ga", "Ga", "Ga", "Ga", "Ga", "Ga", "Ga", "Ga", "Ga", "Ga", "Ga", "Ga", "Ga", "Ga", "Ga", "Ga"], "cartesian_positions_angstrom": [[-3.052, 3.912, -15.67], [-0.556, 3.158, -15.87], [3.385, 2.963, -15.924], [-0.911, 5.657, -15.181], [-1.145, 0.682, -15.205], [1.507, 3.183, -14.294], [-3.928, 3.329, -13.405], [-0.7, 5.257, -12.807], [-0.943, 1.179, -12.825], [1.46, 1.523, -12.37], [1.712, 4.955, -12.368], [-1.884, 3.289, -11.867], [4.909, 3.18, -11.304], [-0.029, 7.486, -9.16], [2.263, 3.793, -9.631], [-2.158, 3.79, -9.131], [2.147, 1.319, -8.527], [-2.234, 1.274, -8.379], [0.107, 4.938, -8.439], [2.173, 1.255, -5.757], [-2.173, 1.255, -5.757], [0.0, 5.018, -5.757], [-2.173, 3.764, -4.877], [0.0, 0.0, -4.877], [2.173, 3.764, -4.877], [-2.173, 3.764, -2.212], [0.0, 0.0, -2.212], [2.173, 3.764, -2.212], [2.173, 1.255, -1.332], [-2.173, 1.255, -1.332], [0.0, 5.018, -1.332], [2.173, 1.255, 1.332], [-2.173, 1.255, 1.332], [0.0, 5.018, 1.332], [-2.173, 3.764, 2.212], [0.0, 0.0, 2.212], [2.173, 3.764, 2.212], [-2.173, 3.764, 4.877], [0.0, 0.0, 4.877], [2.173, 3.764, 4.877], [2.173, 1.255, 5.757], [-2.173, 1.255, 5.757], [0.0, 5.018, 5.757], [2.168, 1.256, 8.397], [-2.178, 1.257, 8.396], [-0.006, 5.02, 8.396], [-6.524, 3.765, 9.3], [-2.177, 3.766, 9.301], [2.168, 3.765, 9.3], [-2.122, 3.729, 11.933], [0.052, 7.488, 11.932], [2.224, 3.724, 11.931], [-4.309, 4.988, 12.856], [4.386, 4.989, 12.853], [0.042, 4.987, 12.86], [1.832, 1.464, 15.356], [4.011, 5.234, 15.346], [-0.332, 5.237, 15.355], [-0.279, 2.673, 15.906], [4.067, 2.666, 15.89], [1.902, 6.434, 15.91], [1.086, 4.372, 17.591], [5.441, 4.366, 17.584], [-3.244, 4.367, 17.599], [0.975, 6.941, 18.348], [3.151, 3.198, 18.325], [-1.203, 3.158, 18.357], [-0.206, 5.096, 19.925], [4.155, 5.082, 20.011], [1.983, 1.347, 19.915], [4.292, 2.539, 20.667], [2.107, 6.282, 20.71], [-0.076, 2.446, 20.67], [1.005, 4.35, 22.166], [5.335, 4.486, 22.527], [-3.348, 4.484, 22.233], [3.132, 3.368, 23.029], [0.859, 6.974, 23.055], [-1.324, 3.259, 22.915]]}, "structure_relaxed_in_r2scan": {"lattice_angstrom": [[6.519, 3.764, 0.0], [-6.519, 3.764, 0.0], [3.077, -1.864, 40.533]], "species": ["Ga", "Ga", "Ga", "Ga", "Ga", "Ga", "Ga", "Ga", "Ga", "Se", "Se", "Se", "Se", "Cd", "Cd", "Cd", "Se", "Se", "Se", "Cd", "Cd", "Cd", "Se", "Se", "Se", "Cd", "Cd", "Cd", "Se", "Se", "Se", "Cd", "Cd", "Cd", "Se", "Se", "Se", "Cd", "Cd", "Cd", "Se", "Se", "Se", "Cd", "Cd", "Cd", "Se", "Se", "Se", "Cd", "Cd", "Cd", "Se", "Se", "Se", "Ga", "Ga", "Ga", "Ga", "Ga", "Ga", "Ga", "Ga", "Ga", "Ga", "Ga", "Ga", "Ga", "Ga", "Ga", "Ga", "Ga", "Ga", "Ga", "Ga", "Ga", "Ga", "Ga", "Ga"], "cartesian_positions_angstrom": [[-3.065, 3.92, -15.644], [-0.565, 3.132, -15.846], [3.38, 2.978, -15.962], [-0.912, 5.67, -15.149], [-1.133, 0.709, -15.187], [1.518, 3.179, -14.289], [-3.947, 3.325, -13.389], [-0.688, 5.245, -12.785], [-0.954, 1.171, -12.801], [1.446, 1.515, -12.347], [1.713, 4.964, -12.316], [-1.885, 3.285, -11.852], [4.911, 3.155, -11.271], [-0.023, 7.484, -9.165], [2.299, 3.795, -9.666], [-2.147, 3.81, -9.154], [2.15, 1.328, -8.5], [-2.222, 1.293, -8.358], [0.131, 4.933, -8.416], [2.173, 1.255, -5.757], [-2.173, 1.255, -5.757], [0.0, 5.018, -5.757], [-2.173, 3.764, -4.877], [0.0, 0.0, -4.877], [2.173, 3.764, -4.877], [-2.173, 3.764, -2.212], [0.0, 0.0, -2.212], [2.173, 3.764, -2.212], [2.173, 1.255, -1.332], [-2.173, 1.255, -1.332], [0.0, 5.018, -1.332], [2.173, 1.255, 1.332], [-2.173, 1.255, 1.332], [0.0, 5.018, 1.332], [-2.173, 3.764, 2.212], [0.0, 0.0, 2.212], [2.173, 3.764, 2.212], [-2.173, 3.764, 4.877], [0.0, 0.0, 4.877], [2.173, 3.764, 4.877], [2.173, 1.255, 5.757], [-2.173, 1.255, 5.757], [0.0, 5.018, 5.757], [2.16, 1.259, 8.416], [-2.185, 1.26, 8.417], [-0.014, 5.024, 8.416], [-6.532, 3.767, 9.286], [-2.187, 3.768, 9.284], [2.159, 3.768, 9.279], [-2.154, 3.748, 11.947], [0.025, 7.502, 11.949], [2.193, 3.738, 11.941], [-4.339, 5.004, 12.829], [4.356, 5.001, 12.81], [0.011, 4.996, 12.823], [1.802, 1.506, 15.355], [3.982, 5.262, 15.323], [-0.351, 5.253, 15.347], [-0.334, 2.668, 15.945], [4.043, 2.671, 15.905], [1.858, 6.434, 15.921], [1.128, 4.348, 17.578], [5.477, 4.314, 17.575], [-3.212, 4.322, 17.583], [1.014, 6.92, 18.411], [3.165, 3.15, 18.351], [-1.185, 3.142, 18.4], [-0.198, 5.09, 19.907], [4.184, 5.08, 19.988], [2.012, 1.338, 19.913], [4.326, 2.548, 20.671], [2.16, 6.298, 20.764], [-0.036, 2.455, 20.71], [1.031, 4.353, 22.138], [5.349, 4.48, 22.51], [-3.322, 4.495, 22.252], [3.131, 3.339, 23.033], [0.849, 6.975, 23.027], [-1.324, 3.229, 22.978]]}}, {"contact_face": "(100)", "contact_strains_percent": [-0.9, -3.9], "area_angstrom2": 65.4, "formula": "Cd28Ga42Se32", "electron_barrier_eV": -0.33, "hole_barrier_eV": 1.75, "interface_energy_J_per_m2": 0.37, "rough_electron_barrier_at_the_opposite_face_eV": -0.43, "k_mesh": [4, 4, 1], "largest_force_eV_per_angstrom": 0.052, "relaxation_settled": true, "thickest_mixed_layer_angstrom": 0.0, "contact_atoms": 42, "contact_atoms_over_3.6_angstrom_from_the_semiconductors": 31, "structure_from_the_learned_potential": {"lattice_angstrom": [[8.692, 0.0, 0.0], [4.346, 7.528, 0.0], [0.659, 2.791, 39.407]], "species": ["Ga", "Ga", "Ga", "Ga", "Ga", "Ga", "Ga", "Ga", "Ga", "Ga", "Ga", "Ga", "Ga", "Ga", "Ga", "Se", "Se", "Se", "Se", "Cd", "Cd", "Cd", "Cd", "Se", "Se", "Se", "Se", "Cd", "Cd", "Cd", "Cd", "Se", "Se", "Se", "Se", "Cd", "Cd", "Cd", "Cd", "Se", "Se", "Se", "Se", "Cd", "Cd", "Cd", "Cd", "Se", "Se", "Se", "Se", "Cd", "Cd", "Cd", "Cd", "Se", "Se", "Se", "Se", "Cd", "Cd", "Cd", "Cd", "Se", "Se", "Se", "Se", "Cd", "Cd", "Cd", "Cd", "Se", "Se", "Se", "Se", "Ga", "Ga", "Ga", "Ga", "Ga", "Ga", "Ga", "Ga", "Ga", "Ga", "Ga", "Ga", "Ga", "Ga", "Ga", "Ga", "Ga", "Ga", "Ga", "Ga", "Ga", "Ga", "Ga", "Ga", "Ga", "Ga", "Ga"], "cartesian_positions_angstrom": [[6.526, 3.935, -16.403], [8.57, 0.149, -16.268], [10.808, 3.842, -16.096], [8.811, 7.545, -16.195], [6.322, 1.532, -15.603], [2.102, 1.252, -15.61], [8.627, 5.034, -15.499], [3.695, 5.482, -15.161], [8.437, 1.359, -13.934], [7.534, 6.938, -14.012], [3.355, 2.97, -13.97], [5.552, 5.628, -13.439], [5.532, 2.033, -13.285], [8.632, 3.725, -13.346], [11.026, 6.168, -13.107], [4.752, -0.028, -12.081], [4.299, 7.3, -11.942], [10.694, 3.913, -11.951], [6.513, 3.849, -11.89], [8.732, 7.537, -9.349], [8.717, 0.017, -9.255], [2.135, 3.755, -9.248], [6.491, 3.786, -9.168], [6.532, 1.259, -8.45], [8.679, 5.054, -8.447], [2.217, 1.242, -8.478], [4.301, 5.031, -8.437], [6.519, 1.255, -5.757], [8.692, 5.018, -5.757], [2.173, 1.255, -5.757], [4.346, 5.018, -5.757], [0.0, 0.0, -4.877], [2.173, 3.764, -4.877], [4.346, 0.0, -4.877], [6.519, 3.764, -4.877], [0.0, 0.0, -2.212], [2.173, 3.764, -2.212], [4.346, 0.0, -2.212], [6.519, 3.764, -2.212], [6.519, 1.255, -1.332], [8.692, 5.018, -1.332], [2.173, 1.255, -1.332], [4.346, 5.018, -1.332], [6.519, 1.255, 1.332], [8.692, 5.018, 1.332], [2.173, 1.255, 1.332], [4.346, 5.018, 1.332], [0.0, 0.0, 2.212], [2.173, 3.764, 2.212], [4.346, 0.0, 2.212], [6.519, 3.764, 2.212], [0.0, 0.0, 4.877], [2.173, 3.764, 4.877], [4.346, 0.0, 4.877], [6.519, 3.764, 4.877], [6.519, 1.255, 5.757], [8.692, 5.018, 5.757], [2.173, 1.255, 5.757], [4.346, 5.018, 5.757], [6.521, 1.248, 8.391], [8.689, 5.017, 8.385], [2.172, 1.256, 8.387], [4.338, 5.013, 8.388], [4.352, 7.522, 9.304], [6.517, 3.763, 9.296], [10.856, 3.763, 9.311], [8.688, 7.525, 9.305], [4.392, 7.523, 11.93], [6.524, 3.795, 11.918], [2.148, 3.763, 11.937], [8.658, 7.506, 11.929], [6.524, 1.247, 12.765], [4.333, 5.01, 12.852], [8.683, 5.021, 12.906], [2.187, 1.267, 12.891], [6.568, 1.185, 15.218], [4.282, 4.782, 15.359], [8.414, 4.992, 15.433], [2.101, 1.304, 15.419], [2.077, 4.13, 16.459], [6.22, 3.531, 16.33], [12.636, 7.149, 16.344], [6.516, 6.406, 16.396], [8.688, 2.417, 16.307], [9.928, 6.738, 16.613], [4.318, 1.593, 16.553], [4.852, 0.296, 18.928], [2.876, 4.135, 18.99], [6.911, 4.722, 18.654], [9.023, 1.004, 18.599], [6.806, 7.308, 18.823], [9.134, 3.593, 18.747], [5.016, 2.927, 18.685], [11.549, 6.715, 18.749], [5.912, 5.808, 20.869], [8.199, 2.035, 20.839], [3.288, 2.897, 21.312], [9.698, 6.72, 21.388], [3.471, 5.532, 21.122], [5.761, 1.738, 20.925], [1.754, 0.904, 21.322], [8.248, 4.646, 21.286]]}, "structure_relaxed_in_r2scan": {"lattice_angstrom": [[8.692, 0.0, 0.0], [4.346, 7.528, 0.0], [0.719, 2.872, 39.515]], "species": ["Ga", "Ga", "Ga", "Ga", "Ga", "Ga", "Ga", "Ga", "Ga", "Ga", "Ga", "Ga", "Ga", "Ga", "Ga", "Se", "Se", "Se", "Se", "Cd", "Cd", "Cd", "Cd", "Se", "Se", "Se", "Se", "Cd", "Cd", "Cd", "Cd", "Se", "Se", "Se", "Se", "Cd", "Cd", "Cd", "Cd", "Se", "Se", "Se", "Se", "Cd", "Cd", "Cd", "Cd", "Se", "Se", "Se", "Se", "Cd", "Cd", "Cd", "Cd", "Se", "Se", "Se", "Se", "Cd", "Cd", "Cd", "Cd", "Se", "Se", "Se", "Se", "Cd", "Cd", "Cd", "Cd", "Se", "Se", "Se", "Se", "Ga", "Ga", "Ga", "Ga", "Ga", "Ga", "Ga", "Ga", "Ga", "Ga", "Ga", "Ga", "Ga", "Ga", "Ga", "Ga", "Ga", "Ga", "Ga", "Ga", "Ga", "Ga", "Ga", "Ga", "Ga", "Ga", "Ga"], "cartesian_positions_angstrom": [[6.647, 3.771, -16.495], [8.661, 0.134, -16.301], [10.769, 3.853, -16.095], [8.839, 7.53, -16.195], [6.411, 1.436, -15.552], [2.193, 1.306, -15.52], [8.601, 4.993, -15.514], [3.5, 5.642, -15.061], [8.591, 1.37, -14.006], [7.473, 6.838, -14.086], [3.441, 3.183, -13.969], [5.472, 5.598, -13.403], [5.498, 2.031, -13.311], [8.632, 3.709, -13.331], [10.945, 6.247, -12.98], [4.649, -0.004, -12.068], [4.277, 7.322, -11.923], [10.694, 3.962, -11.923], [6.536, 3.827, -11.886], [8.727, 7.527, -9.37], [8.722, 0.023, -9.275], [2.153, 3.757, -9.257], [6.506, 3.775, -9.201], [6.528, 1.25, -8.422], [8.687, 5.046, -8.415], [2.22, 1.244, -8.437], [4.321, 5.03, -8.411], [6.519, 1.255, -5.757], [8.692, 5.018, -5.757], [2.173, 1.255, -5.757], [4.346, 5.018, -5.757], [0.0, 0.0, -4.877], [2.173, 3.764, -4.877], [4.346, 0.0, -4.877], [6.519, 3.764, -4.877], [0.0, 0.0, -2.212], [2.173, 3.764, -2.212], [4.346, 0.0, -2.212], [6.519, 3.764, -2.212], [6.519, 1.255, -1.332], [8.692, 5.018, -1.332], [2.173, 1.255, -1.332], [4.346, 5.018, -1.332], [6.519, 1.255, 1.332], [8.692, 5.018, 1.332], [2.173, 1.255, 1.332], [4.346, 5.018, 1.332], [0.0, 0.0, 2.212], [2.173, 3.764, 2.212], [4.346, 0.0, 2.212], [6.519, 3.764, 2.212], [0.0, 0.0, 4.877], [2.173, 3.764, 4.877], [4.346, 0.0, 4.877], [6.519, 3.764, 4.877], [6.519, 1.255, 5.757], [8.692, 5.018, 5.757], [2.173, 1.255, 5.757], [4.346, 5.018, 5.757], [6.52, 1.243, 8.414], [8.681, 5.021, 8.404], [2.164, 1.259, 8.408], [4.329, 5.014, 8.41], [4.351, 7.521, 9.286], [6.512, 3.763, 9.263], [10.847, 3.768, 9.29], [8.683, 7.529, 9.273], [4.382, 7.527, 11.942], [6.508, 3.816, 11.908], [2.137, 3.782, 11.942], [8.649, 7.517, 11.923], [6.515, 1.266, 12.701], [4.323, 5.016, 12.82], [8.659, 5.036, 12.879], [2.177, 1.283, 12.851], [6.592, 1.182, 15.174], [4.289, 4.817, 15.352], [8.438, 5.072, 15.423], [2.174, 1.335, 15.39], [2.122, 4.06, 16.523], [6.293, 3.592, 16.294], [12.633, 7.169, 16.331], [6.499, 6.469, 16.411], [8.719, 2.427, 16.323], [9.994, 6.746, 16.664], [4.408, 1.699, 16.48], [4.812, 0.362, 18.929], [2.788, 4.173, 19.187], [6.863, 4.628, 18.803], [8.946, 0.923, 18.716], [6.801, 7.192, 18.839], [9.115, 3.486, 18.801], [4.915, 2.99, 18.685], [11.496, 6.703, 18.855], [5.938, 5.768, 21.011], [8.196, 1.878, 21.097], [3.162, 2.895, 21.59], [9.755, 6.726, 21.39], [3.512, 5.469, 21.348], [5.711, 1.821, 20.958], [1.833, 0.826, 21.186], [8.298, 4.597, 21.276]]}}, {"contact_face": "(130)", "contact_strains_percent": [-2.3, -3.9], "area_angstrom2": 65.4, "formula": "Cd28Ga43Se33", "electron_barrier_eV": -0.16, "hole_barrier_eV": 1.57, "interface_energy_J_per_m2": 0.39, "rough_electron_barrier_at_the_opposite_face_eV": -0.2, "k_mesh": [4, 4, 1], "largest_force_eV_per_angstrom": 0.095, "relaxation_settled": true, "thickest_mixed_layer_angstrom": 0.5, "contact_atoms": 43, "contact_atoms_over_3.6_angstrom_from_the_semiconductors": 29, "structure_from_the_learned_potential": {"lattice_angstrom": [[8.692, 0.0, 0.0], [4.346, 7.528, 0.0], [-1.852, -1.018, 40.021]], "species": ["Ga", "Ga", "Ga", "Ga", "Ga", "Ga", "Ga", "Ga", "Ga", "Ga", "Ga", "Ga", "Se", "Se", "Se", "Se", "Cd", "Cd", "Cd", "Cd", "Se", "Se", "Se", "Se", "Cd", "Cd", "Cd", "Cd", "Se", "Se", "Se", "Se", "Cd", "Cd", "Cd", "Cd", "Se", "Se", "Se", "Se", "Cd", "Cd", "Cd", "Cd", "Se", "Se", "Se", "Se", "Cd", "Cd", "Cd", "Cd", "Se", "Se", "Se", "Se", "Cd", "Cd", "Cd", "Cd", "Se", "Se", "Se", "Se", "Cd", "Cd", "Cd", "Cd", "Se", "Se", "Se", "Se", "Ga", "Ga", "Ga", "Ga", "Se", "Ga", "Ga", "Ga", "Ga", "Ga", "Ga", "Ga", "Ga", "Ga", "Ga", "Ga", "Ga", "Ga", "Ga", "Ga", "Ga", "Ga", "Ga", "Ga", "Ga", "Ga", "Ga", "Ga", "Ga", "Ga", "Ga", "Ga"], "cartesian_positions_angstrom": [[4.168, 0.531, -16.07], [10.729, 4.271, -16.139], [8.748, 2.812, -15.244], [6.597, 6.56, -15.168], [4.35, 4.426, -14.71], [6.547, 0.679, -14.707], [2.51, 2.823, -13.933], [9.075, 6.602, -13.892], [11.796, 6.076, -13.346], [5.275, 2.324, -13.352], [1.868, 0.551, -13.226], [8.389, 4.311, -13.262], [8.532, 0.281, -11.942], [6.37, 4.048, -11.954], [4.079, 0.563, -11.904], [10.586, 4.309, -11.916], [4.423, 7.433, -9.31], [6.597, 3.678, -9.318], [8.709, 7.58, -9.22], [2.18, 3.809, -9.231], [6.594, 1.205, -8.437], [8.68, 5.058, -8.44], [2.161, 1.29, -8.439], [4.413, 4.959, -8.44], [6.519, 1.255, -5.757], [8.692, 5.018, -5.757], [2.173, 1.255, -5.757], [4.346, 5.018, -5.757], [0.0, 0.0, -4.877], [2.173, 3.764, -4.877], [4.346, 0.0, -4.877], [6.519, 3.764, -4.877], [0.0, 0.0, -2.212], [2.173, 3.764, -2.212], [4.346, 0.0, -2.212], [6.519, 3.764, -2.212], [6.519, 1.255, -1.332], [8.692, 5.018, -1.332], [2.173, 1.255, -1.332], [4.346, 5.018, -1.332], [6.519, 1.255, 1.332], [8.692, 5.018, 1.332], [2.173, 1.255, 1.332], [4.346, 5.018, 1.332], [0.0, 0.0, 2.212], [2.173, 3.764, 2.212], [4.346, 0.0, 2.212], [6.519, 3.764, 2.212], [0.0, 0.0, 4.877], [2.173, 3.764, 4.877], [4.346, 0.0, 4.877], [6.519, 3.764, 4.877], [6.519, 1.255, 5.757], [8.692, 5.018, 5.757], [2.173, 1.255, 5.757], [4.346, 5.018, 5.757], [6.51, 1.256, 8.403], [8.663, 5.029, 8.394], [2.168, 1.223, 8.401], [4.386, 5.049, 8.391], [2.185, 3.774, 9.167], [8.688, 7.52, 9.329], [6.517, 3.764, 9.347], [8.678, 0.007, 9.344], [2.173, 3.798, 11.761], [8.67, 7.485, 11.984], [6.473, 3.813, 11.996], [8.63, -0.024, 12.001], [6.456, 1.275, 12.865], [4.276, 5.008, 12.919], [8.732, 4.966, 12.873], [2.145, 1.297, 12.734], [9.69, 4.478, 15.192], [2.177, 2.304, 14.993], [6.274, 1.199, 15.371], [4.31, 5.042, 15.532], [6.632, 6.103, 15.486], [8.553, 1.935, 16.097], [4.383, 2.558, 16.172], [11.076, 6.457, 16.236], [7.551, 4.246, 16.879], [2.092, 0.556, 16.894], [10.009, 4.75, 17.929], [4.196, 1.185, 18.404], [8.442, 0.723, 18.425], [6.048, 4.067, 18.792], [10.483, 7.186, 18.788], [3.504, 3.677, 18.494], [2.063, 0.055, 19.526], [8.602, 3.946, 19.846], [4.362, 5.887, 19.721], [6.761, 2.018, 20.051], [9.77, 6.066, 20.922], [3.222, 2.197, 20.71], [6.987, 5.569, 21.019], [9.245, 1.659, 20.982], [12.281, 5.789, 22.112], [5.672, 2.032, 22.266], [10.438, 3.847, 22.036], [3.85, 0.166, 22.155], [6.628, 4.36, 23.226], [8.785, 0.565, 23.216], [4.032, 3.567, 23.395], [10.56, 7.237, 23.386]]}, "structure_relaxed_in_r2scan": {"lattice_angstrom": [[8.692, 0.0, 0.0], [4.346, 7.528, 0.0], [-1.839, -1.022, 40.044]], "species": ["Ga", "Ga", "Ga", "Ga", "Ga", "Ga", "Ga", "Ga", "Ga", "Ga", "Ga", "Ga", "Se", "Se", "Se", "Se", "Cd", "Cd", "Cd", "Cd", "Se", "Se", "Se", "Se", "Cd", "Cd", "Cd", "Cd", "Se", "Se", "Se", "Se", "Cd", "Cd", "Cd", "Cd", "Se", "Se", "Se", "Se", "Cd", "Cd", "Cd", "Cd", "Se", "Se", "Se", "Se", "Cd", "Cd", "Cd", "Cd", "Se", "Se", "Se", "Se", "Cd", "Cd", "Cd", "Cd", "Se", "Se", "Se", "Se", "Cd", "Cd", "Cd", "Cd", "Se", "Se", "Se", "Se", "Ga", "Ga", "Ga", "Ga", "Se", "Ga", "Ga", "Ga", "Ga", "Ga", "Ga", "Ga", "Ga", "Ga", "Ga", "Ga", "Ga", "Ga", "Ga", "Ga", "Ga", "Ga", "Ga", "Ga", "Ga", "Ga", "Ga", "Ga", "Ga", "Ga", "Ga", "Ga"], "cartesian_positions_angstrom": [[4.186, 0.447, -16.141], [10.729, 4.196, -16.178], [8.69, 2.853, -15.291], [6.536, 6.623, -15.215], [4.295, 4.484, -14.691], [6.502, 0.699, -14.723], [2.533, 2.798, -13.914], [9.097, 6.565, -13.866], [11.813, 6.165, -13.295], [5.27, 2.356, -13.327], [1.883, 0.537, -13.189], [8.384, 4.292, -13.246], [8.526, 0.387, -11.887], [6.344, 4.107, -11.934], [4.102, 0.536, -11.863], [10.597, 4.29, -11.899], [4.442, 7.412, -9.306], [6.607, 3.656, -9.333], [8.727, 7.55, -9.236], [2.193, 3.781, -9.268], [6.603, 1.187, -8.409], [8.693, 5.033, -8.416], [2.18, 1.274, -8.411], [4.418, 4.937, -8.415], [6.519, 1.255, -5.757], [8.692, 5.018, -5.757], [2.173, 1.255, -5.757], [4.346, 5.018, -5.757], [0.0, 0.0, -4.877], [2.173, 3.764, -4.877], [4.346, 0.0, -4.877], [6.519, 3.764, -4.877], [0.0, 0.0, -2.212], [2.173, 3.764, -2.212], [4.346, 0.0, -2.212], [6.519, 3.764, -2.212], [6.519, 1.255, -1.332], [8.692, 5.018, -1.332], [2.173, 1.255, -1.332], [4.346, 5.018, -1.332], [6.519, 1.255, 1.332], [8.692, 5.018, 1.332], [2.173, 1.255, 1.332], [4.346, 5.018, 1.332], [0.0, 0.0, 2.212], [2.173, 3.764, 2.212], [4.346, 0.0, 2.212], [6.519, 3.764, 2.212], [0.0, 0.0, 4.877], [2.173, 3.764, 4.877], [4.346, 0.0, 4.877], [6.519, 3.764, 4.877], [6.519, 1.255, 5.757], [8.692, 5.018, 5.757], [2.173, 1.255, 5.757], [4.346, 5.018, 5.757], [6.502, 1.252, 8.425], [8.658, 5.03, 8.417], [2.164, 1.217, 8.423], [4.385, 5.05, 8.41], [2.186, 3.771, 9.148], [8.686, 7.52, 9.326], [6.513, 3.761, 9.324], [8.674, 0.008, 9.332], [2.188, 3.807, 11.76], [8.688, 7.485, 12.013], [6.459, 3.816, 12.004], [8.614, -0.016, 12.018], [6.458, 1.29, 12.869], [4.27, 5.016, 12.91], [8.731, 4.955, 12.804], [2.142, 1.299, 12.693], [9.673, 4.469, 15.161], [2.134, 2.271, 14.969], [6.237, 1.247, 15.423], [4.337, 5.124, 15.555], [6.667, 6.104, 15.436], [8.537, 1.936, 16.144], [4.316, 2.625, 16.115], [10.978, 6.456, 16.211], [7.644, 4.324, 16.891], [2.084, 0.541, 16.864], [10.08, 4.721, 18.061], [4.214, 1.176, 18.334], [8.439, 0.712, 18.45], [6.148, 4.082, 18.804], [10.483, 7.201, 18.752], [3.606, 3.658, 18.517], [2.065, 0.075, 19.55], [8.603, 3.891, 19.916], [4.377, 5.883, 19.732], [6.719, 1.978, 20.086], [9.791, 6.02, 20.909], [3.236, 2.191, 20.7], [6.977, 5.569, 21.054], [9.24, 1.636, 21.027], [12.273, 5.77, 22.105], [5.601, 2.036, 22.269], [10.448, 3.814, 22.022], [3.872, 0.135, 22.113], [6.628, 4.308, 23.204], [8.77, 0.516, 23.215], [4.022, 3.59, 23.46], [10.566, 7.246, 23.404]]}}], "notes_on_the_results": {"notes": ["in cells 1, 2 and 3 the two interfaces together are rich in the semiconductor's anions, as the search could choose among a face's endings and add atoms; a real contact with fewer to draw on could have another barrier", "at electron barriers under 0.16 eV the Fermi level is inside r²SCAN's own conduction band, whose electrons may hold the barrier up", "the search could add or remove atoms at the chemical potentials given, as if from a reservoir, and the interface energy includes what that gained; had the two crystals been their only source, with pure elements left over, the same cells would give 0.78 J/m², or less if those elements reacted in turn", "the calculated gap is 0.2 to 0.4 eV narrower than the measured one"]}, "run_times": ["structure search with the learned potential PET-MAD, 3 runs (79 to 104 atoms): 301 to 456 s each on 16 vCPUs (AMD EPYC, Intel Xeon).", "r²SCAN relaxation in our DFT code, 3 runs (79 to 104 atoms): 96 to 222 s each on 16 vCPUs (AMD EPYC).", "r²SCAN single point in our DFT code (79 atoms): 457 s on 16 vCPUs (AMD EPYC).", "r²SCAN single point in our DFT code, 2 runs (102 to 104 atoms): 181 to 294 s each on 16 vCPUs (AMD EPYC)."]}